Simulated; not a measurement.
{"formula": "BaAlNbO5", "space_group": "C2/c", "property": "point defect", "of": {"defect": "Mg on Al's site"}, "method": {"name": "r²SCAN supercell at one k-point, searched from several starting structures in PBEsol, corrected for its size, and set against HSE06's band edges", "program": "VASP 6.6.1, with our DFT code for the band edges and the permittivity, and pydefect 0.10.1 for the correction", "known_error": "Twenty-four acceptors' levels were 0.26 eV from measured ones on average, and mostly too deep; formation energies were 0.5 eV off for Schottky and Frenkel pairs, nearly all in halides, and a like calculation of neutral oxygen vacancies was 0.8 eV off."}, "notes": ["Charges from +1 to −1 were calculated, in a supercell of 80 atoms whose images lie 10.6 Å apart. There, at one mean-value k-point, away from Γ, VASP relaxed nine defect structures with PBEsol, and then, with r²SCAN, the best at each charge that the defect held. A relaxation stops, often at its first step in the second functional, once it is predicted to gain under 4 meV more in the first or 8 meV in the second, and that gain is counted. One that runs out of steps may have up to 50 meV left. The size correction (after Kumagai and Oba) uses a static permittivity of 13 to 146 by axis.", "Only the nearest neighbours are listed, so longer bonds may be left out. In such a compound of Nb, HSE06's gap may be too wide as well as too narrow, and the levels' depths err with it. The edges' error also passes into the formation energies of charged states, and of those with a shallow or localised carrier.", "The remaining notes are on the crystal's structure and ground state.", "In a wide-gap oxide of Ti, V, Nb, Ta, Mo or W, the gap in r²SCAN is typically 0 to 15% below the measured edge of absorption, by our tests."], "caution": "Some of these results are doubtful; see the notes after them.", "structure": {"cell": {"a": 7.042, "b": 9.358, "c": 7.524, "beta": 114.39}, "sites": [["Ba", "4e", 0, 0.3321, 0.25], ["Al", "4e", 0, 0.6898, 0.25], ["Nb", "4a", 0, 0, 0], ["O", "4e", 0, 0.0556, 0.25], ["O", "8f", 0.0856, 0.1989, 0.605], ["O", "8f", 0.204, 0.4281, 0.8987]], "relaxed_in": "r²SCAN", "starting_structure": "a guess, made by putting other elements into a known structure and scaling its cell"}, "values": {"host_band_gap_eV": 4.48, "stable_charges": [-1], "further_charges_may_be_stable": true, "transition_levels": [], "formation_energy_with_fermi_level_at_valence_band_top_eV": {"-1": 2.86}, "formation_energy_with_fermi_level_in_mid_gap_eV": 0.62, "growth_for_these_energies": {"favours_the_defect": "most", "chemical_potentials_from_elements_at_0_K_eV": {"Mg": -5.13, "Al": -6.63}, "in_equilibrium_with": ["the phases into which the crystal would decompose, in its place", "O₂ gas at 1000 K and 1 bar", "solid Ba₇Al₆₄O₁₀₃ from the Materials Project", "solid BaNb₂O₆ from the Materials Project", "solid Ba₅Nb₄O₁₅ from the Materials Project", "solid MgAl₂O₄ from the Materials Project"]}}, "ground_state": {"method": "r²SCAN", "program": "our DFT code", "energy_above_hull_meV_per_atom": 56, "magnetic_order": "none"}, "notes_on_the_results": {"notes": ["Aligned by the mean electrostatic potential, HSE06's valence-band top lies 0.74 eV below r²SCAN's, and its conduction-band bottom 0.32 eV above r²SCAN's, whose gap is 3.41 eV with the supercell's settings. Unless it is said below, a deep level stays put while those edges move, so its depth changes by that edge's shift.", "It isn't known whether the defect can turn positive.", "At a charge of −1, it has 4 O at 1.94 to 1.96 Å, where Al had 4 O at 1.79 Å. At a charge of 0 the defect has the localised hole. 76% of its orbital is on one O, with 12% on another O and 6% on one Ba nearby. The first O's bond to Nb, of 1.93 Å, lengthens by 0.35 Å, its bond to Mg, of 1.96 Å, lengthens by 0.04 Å, and its 2 bonds to Ba, of 2.61 to 3.50 Å, change by between −0.14 and +0.05 Å.", "At a charge of +1 it or the atoms near it can rearrange, but the best such structure that was found misses being stable by 0.47 eV where it comes nearest: it has 4 O at 1.88 to 1.93 Å, where Al had 4 O at 1.79 Å, and lies 0.5 Å off the site, and 2 O atoms have moved 0.8 Å off their sites, and two O have formed a bond of 1.52 Å.", "These energies put the crystal 56 meV per atom above its competing phases of other formulas, so it is taken as level with them, which narrows the chemical potentials' range or fixes them.", "The following capture's numbers are only for information, and aren't settled, since the energy of one of its two charges isn't. At a charge of 0 the defect can capture an electron from the conduction-band bottom, which frees 3.44 eV. The atoms then move, by 3.8 amu^½ Å in mass-weighted distance, and give 1.53 eV to phonons, so the emission peaks at 1.92 eV. Of that relaxation, 0.38 eV is the correction for the cell's size, mostly for the ions' polarisation beyond it. The motion and its forces are only those within the cell. By the forces that set off that motion, the phonons' mean energy is 47 meV, and so the Huang–Rhys factor is 32. That makes the band 0.63 eV wide at half its height in the cold, and 0.74 eV at 300 K. The two states' parabolas cross 0.60 eV up, which is the classical barrier to capture without light. Any error in HSE06's gap passes into these energies.", "A hole traps itself beside it by 1.03 eV, and in the perfect crystal by 0.91 eV, so the defect hardly binds it, and the energy and levels at a charge of 0 aren't counted.", "These numbers aren't settled, and are only for information. With the Fermi level at the valence-band top, the formation energy came out at 2.30 eV at a charge of +1 and 1.82 eV at 0. A localised carrier's energy is from an orbital of the distorted cell without it, and moves with its band edge from r²SCAN to HSE06. Counted from the valence-band top, the runs put the level (0/−1) at 1.03 eV.", "O₂ is taken as no richer than at 1000 K and 1 bar, and all else is at 0 K. With the Fermi level less than 1.62 eV below the conduction-band bottom its energy is below zero, so it would form until it had pushed the Fermi level back. No growth is in equilibrium with so unstable a crystal. Its own atoms' chemical potentials are on average 0.06 eV higher than those that are used, and one element's may be many times that, which would shift the formation energies, but not the levels."]}, "run_times": {"this_property": ["Our DFT code, r²SCAN single point (16 atoms, 45 k-points): 12 s on 4 vCPUs (Intel Xeon).", "Our DFT code, HSE06 single point with band energies (16 atoms, 24 k-points, bands at 5 k-points): 64 s on 16 vCPUs (Intel Xeon).", "Our DFT code, r²SCAN single point with band energies (16 atoms, 84 k-points, bands at 4 k-points): 24 s on 4 vCPUs (Intel Xeon).", "Our DFT code, r²SCAN DFPT Γ-point phonons, permittivity and Born charges with their ground state (16 atoms, 45 k-points, further k-points of its own for the field's response): 67 s on 16 vCPUs (Intel Xeon).", "Our DFT code, r²SCAN DFPT Γ-point phonons with their ground state (16 atoms, 160 k-points): 63 s on 16 vCPUs (Intel Xeon).", "pydefect, finite-size charge corrections, 13 runs: 3 to 4 s each on 4 vCPUs (AMD EPYC), summing to 40 s.", "Its runs, timed or not, include those on the perfect crystal, and any on an element, but not those behind its hull of competing phases."]}}